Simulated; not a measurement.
{"formula": "Ba3MnN3", "space_group": "P6_3/m", "property": "magnetic ground state among collinear orders", "method": {"name": "r²SCAN", "program": "dft", "known_error": "On metals of V to Ni other than oxides and halides in our tests, it told rightly whether a magnet has a net moment or is an antiferromagnet in 82 of 96, made strong magnets' net moments 14% too large on average, and gave moments to 13 of 22 that have no magnetic order."}, "notes": ["The moments are spins alone, and a site's is that within a sphere whose radius is about 0.4 of its atom's shortest bond.", "r²SCAN can give a metal moments that are too large, or that the real one lacks, and can choose the wrong order."], "caution": "Some of these results are doubtful; see the notes after them.", "values": {"magnetic_order": "antiferromagnetic", "kind_of_order_is_decided_in_this_method": true, "net_moment_μB_per_formula_unit": 0.0, "site_moments_μB": {"Mn": [0.96, -0.96], "N": [0.06, -0.06]}, "list_of_orders": [{"order": "the ground state's order (spins opposed in 3/4 of the Mn–Mn pairs at 5.47 Å)", "energy_meV_per_magnetic_atom": -17.0}, {"order": "spins opposed in 1/4 of the Mn–Mn pairs at 5.47 Å", "energy_meV_per_magnetic_atom": -3.3}, {"order": "parallel spins", "energy_meV_per_magnetic_atom": 0}, {"order": "spins opposed in half of the Mn–Mn pairs at 5.47 Å", "energy_meV_per_magnetic_atom": 2.7}]}, "structure": {"cell": {"a": 8.193, "c": 5.479}, "sites": [["Ba", "6h", 0.3625, 0.0833, 0.25], ["Mn", "2c", "1/3", "2/3", 0.25], ["N", "6h", 0.1332, 0.683, 0.25]], "relaxed_in": "r²SCAN", "starting_structure": "a calculated one from the Materials Project"}, "ground_state": {"method": "r²SCAN", "program": "dft", "energy_above_hull_meV_per_atom": 0}, "notes_on_the_results": {"notes": ["By their coarse meshes of k-points, the list's energies can be several meV off.", "Spins are opposed in 3/4 of the Mn–Mn pairs at 5.47 Å. The spins form alternating (001) layers, 2.7 Å apart.", "This is the lowest state found from 12 collinear starts. The list's distances and energies, per Mn, are from rougher runs with fewer k-points, on the structure relaxed from parallel spins. With the two compared states relaxed and with the full k-points, this state lies 9.4 meV per Mn below parallel spins. The list leaves out further states, from +112 up.", "Without a U, r²SCAN may turn an insulating nitride with moments into a metal: in our tests HSE06 opened a gap of over 0.3 eV in 12 of 40 such metals."]}}